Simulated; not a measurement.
{"property": "core-level binding energies and their shifts (XPS)", "surface": "bare CoSi₂(111), ending in a Si–Co–Si trilayer", "species": "HfI4 (hafnium tetraiodide), adsorbed whole. Its Hf is bonded to 1 Co and 3 Si of the surface; 2 of its I are each bonded to 1 Co and 1 Si of the surface.", "structure_from": "r²SCAN+rVV10 in our DFT code relaxed it, after a search with a learned potential. It's the lowest structure found in which the adsorbate stays whole, but the search also met a lower product of a reaction. In that functional it lies at -2.42 eV from the clean slab and the free adsorbate.", "series": ["Core levels after adsorption of compounds of Hf on bare CoSi₂(111), ending in a Si–Co–Si trilayer, changing the ligands", "Core levels after adsorption of the compounds MI4 on bare CoSi₂(111), ending in a Si–Co–Si trilayer, changing the central atom M", "Core levels after adsorption of HfI4 on bare silicides and aluminides, changing the compound"], "slab": "The slab was cut from the bulk crystal, with 3 Si–Co–Si trilayers. The lowest is held at the bulk's places. Here its cell has 54 Si, 27 Co, Hf and 4 I in all, on 1.10 nm², which makes 0.91 of the added species per nm².", "definition": "A binding energy is the energy that takes one electron out of that atom's core shell, with the other electrons relaxed and the nuclei held, as in the main line of an X-ray photoelectron spectrum (XPS). It counts from the Fermi level. For a shift from a gas, the clean face's work function is added. A shift is this line less the other, so that a positive one is a higher binding energy. Its initial-state part is the change in the depth of the shell's Kohn–Sham level without a hole, and its final-state part is the rest, which is negative where the hole is better screened. Satellites, multiplets and vibrations are left out.", "method": "Plane-wave PAW DFT in VASP 6.6.1, in r²SCAN, RPBE and PBEsol, all on that one structure, with a cutoff of 450 eV, real-space projectors, Gaussian smearing of 0.15 eV, a shifted 3×3 mesh, and the Coulomb kernel cut off across the vacuum. The PAW files are Si_GW, Co, Hf_sv_GW and I. Each energy is the difference of two self-consistent total energies, with and without the hole (ΔSCF). The hole is spherical and has no spin, and the rest of the core is frozen. The runs have no spin. The electron goes to the Fermi level. Our own classical correction, for a charge and its mirror image with the calculated dipole, takes out the repulsion of the hole's periodic images. Charges are Bader's, from critic2, and count the hole's own. They're only a rough guide to a shift, since a hole makes its atom's basin swell, and the border between two atoms of one element moves easily. So a species' gain of Bader electrons overstates what the hole draws from the slab, most of all where its atom is bonded to the surface. A bond here is a distance within about 0.4 Å of the sum of two covalent radii.", "scale": "The calculation gives only differences, so each functional is made to match one measured line of each element, which no shift depends on: Hf 4f7/2 at 14.2 eV from the Fermi level in hafnium (as given by the X-Ray Data Booklet); I 3d5/2 at 627.56 eV in HI gas (as given by Beach, 1985); Si 2p3/2 at 107.1 eV in SiH4 gas (our estimate from the 107.3 eV that Ozaki et al., 2016 give for Si 2p, which we take for the doublet's centre); Co 2p3/2 at 778.06 eV from the Fermi level in CoTe₂ (as given by Shelke et al., 2025).", "known_errors": "Our lab check was on faces of metals, clean and with atoms or small molecules. r²SCAN missed 19 measured shifts of the substrate's own top atoms by 0.07 eV on average, or 20% of their mean size (RPBE by 0.06 eV and PBEsol by 0.06 eV), and by 0.1 at most, and had the right sign in 15 of the 15 of 0.2 eV or more. It missed 34 binding energies by 0.20 eV on average, or 0.05% (RPBE by 0.26 eV and PBEsol by 0.27 eV), and by 0.7 at most. In a change of those from one species or surface to another it missed by 0.29 eV, or 23% of the changes' mean size. That met our own marks. It had no case like this one, with such a species on this sort of substrate, so these values' errors may be larger. A transition metal's own line in a compound is less sure: r²SCAN missed 6 measured shifts of Ti, Cr, Fe and Co between gases by 0.45 eV on average, or 18% (HSE06 by 0.30 eV). The scale of Hf and Co is set in a metallic crystal, and carries over to other materials less well. On such scales r²SCAN's binding energies of gases were off from measurements by -0.1 to +0.1 eV for Sn, -1.2 to -0.3 eV for Ti, -1.1 to -0.3 eV for Cr, +0.3 to +0.4 eV for Fe and +0.2 to +0.9 eV for Co (at most 0.3%), and no other element was tested. A distance between such a line and another element's has that error too, and shifts between like compounds should be surer. On the molecules by which we chose the PAW files, r²SCAN's shifts differed on average from those of all-electron PySCF, whose whole core relaxes, by 0.04 eV for Hf (2%; 3 molecules; 0.25 eV in the final-state part alone), 0.05 eV for I (1%; 3 molecules; 0.32 eV in the final-state part alone), 0.18 eV for Si (7%; 6 molecules; 0.11 eV in the final-state part alone) and 0.04 eV for Co (5%; 2 molecules; 0.17 eV in the final-state part alone). In tests on Al, Cu or Ru, a line moved by 0.02 eV on average and 0.07 at most with the holes twice as far apart, at the same coverage (6 holes, in PBEsol); by 0.01 eV on average and 0.02 at most with a finer k-mesh (6 holes, in PBEsol); by 0.04 eV on average and 0.14 at most with a cutoff of 600 eV and exact projectors (6 holes, in r²SCAN). At the top of a tall species the holes' distance moved one by 0.11 eV. No thicker slab of a metal was tested. No shift of a surface species from a free molecule was checked against measurements, and such a one also has the error of the face's vacuum level. The lines are for this coverage, and include the field of the species in the other cells. In three PBEsol tests outside metals, a quarter of the coverage moved a line by 0.14 to 0.37 eV, or 14 to 27% of the species' change to the vacuum level. A line also depends on its structure: bonds 0.02 Å shorter moved one molecule's Hf 4f by 0.22 eV.", "substrate": {"about": "Its own lines are of a hole in a supercell of 81 atoms of the bulk crystal, at the slab's calculated lattice. The scales' crystals have lattices of their own, so even a pure metal's line can differ a little from the one that sets its scale.", "binding_energy_eV": {"Co 2p3/2": {"r²SCAN": 778.54, "RPBE": 778.61, "PBEsol": 778.59}, "Si 2p3/2": {"r²SCAN": 99.39, "RPBE": 99.5, "PBEsol": 99.58}}, "clean_face's_work_function_eV": {"r²SCAN": 5.29, "RPBE": 5.06, "PBEsol": 5.2}, "work_function_with_the_species_in_r²SCAN_eV": 4.99}, "lines": [{"line": "Hf 4f7/2", "atom": "Hf1", "which_is": "Hf in HfI4, bonded to 4 I, and to Co and 3 Si of the surface", "atoms_like_it_with_itself": 1, "bond_lengths_ang": {"I": [2.7, 2.73, 3.11, 3.11], "surface Co": [2.54], "surface Si": [2.97, 2.97, 3.1]}, "height_over_the_clean_face's_outermost_heavy_atom_ang": 2.1, "binding_energy_eV": {"r²SCAN": 15.86, "RPBE": 15.71, "PBEsol": 15.66}, "shifts": [{"from": "free HfI4's Hf bonded to 4 I", "eV": {"r²SCAN": -2.14, "RPBE": -2.15, "PBEsol": -2.1}, "initial-state_part_in_r²SCAN_eV": 0.18, "final-state_part_in_r²SCAN_eV": -2.32}], "in_r²SCAN": {"bader_charge_without_and_with_the_hole_e": [1.84, 1.4], "species'_gain_of_bader_electrons_with_the_hole": 1.16, "correction_for_the_hole's_images_already_included_eV": 0.0}}, {"line": "I 3d5/2", "atom": "I2", "which_is": "I in HfI4, bonded to Hf, and to Co and Si of the surface", "atoms_like_it_with_itself": 2, "bond_lengths_ang": {"Hf": [3.11], "surface Co": [2.69], "surface Si": [2.78]}, "height_over_the_clean_face's_outermost_heavy_atom_ang": 2.1, "binding_energy_eV": {"r²SCAN": 619.78, "RPBE": 619.84, "PBEsol": 619.86}, "shifts": [{"from": "free HfI4's I bonded to Hf", "eV": {"r²SCAN": -1.23, "RPBE": -1.33, "PBEsol": -1.26}, "initial-state_part_in_r²SCAN_eV": 1.31, "final-state_part_in_r²SCAN_eV": -2.54}], "in_r²SCAN": {"bader_charge_without_and_with_the_hole_e": [-0.34, 0.02], "species'_gain_of_bader_electrons_with_the_hole": 0.74, "correction_for_the_hole's_images_already_included_eV": 0.0}}, {"line": "I 3d5/2", "atom": "I3", "which_is": "I in HfI4, bonded to Hf", "atoms_like_it_with_itself": 2, "bond_lengths_ang": {"Hf": [2.7]}, "height_over_the_clean_face's_outermost_heavy_atom_ang": 3.6, "binding_energy_eV": {"r²SCAN": 619.28, "RPBE": 619.39, "PBEsol": 619.39}, "shifts": [{"from": "free HfI4's I bonded to Hf", "eV": {"r²SCAN": -1.72, "RPBE": -1.78, "PBEsol": -1.73}, "initial-state_part_in_r²SCAN_eV": 0.08, "final-state_part_in_r²SCAN_eV": -1.8}], "in_r²SCAN": {"bader_charge_without_and_with_the_hole_e": [-0.51, 0.04], "species'_gain_of_bader_electrons_with_the_hole": 0.72, "range_of_the_like_atoms'_initial-state_shifts_from_this_one_eV": [0.0, 0.08], "correction_for_the_hole's_images_already_included_eV": -0.05}}, {"line": "Si 2p3/2", "atom": "Si4", "which_is": "surface Si bonded to 3 Co and 2 Si, and to I and Hf of the species", "atoms_like_it_with_itself": 2, "bond_lengths_ang": {"Co": [2.18, 2.21, 2.3], "Si": [2.56, 2.58], "species I": [2.79], "species Hf": [2.97]}, "height_over_the_clean_face's_outermost_heavy_atom_ang": 0.0, "binding_energy_eV": {"r²SCAN": 99.06, "RPBE": 99.17, "PBEsol": 99.29}, "shifts": [{"from": "the substrate's own line", "eV": {"r²SCAN": -0.32, "RPBE": -0.32, "PBEsol": -0.29}, "initial-state_part_in_r²SCAN_eV": -0.16, "final-state_part_in_r²SCAN_eV": -0.16}], "in_r²SCAN": {"bader_charge_without_and_with_the_hole_e": [0.51, -0.44], "correction_for_the_hole's_images_already_included_eV": 0.0}}, {"line": "Co 2p3/2", "atom": "Co5", "which_is": "surface Co bonded to 7 Si, and to I of the species", "atoms_like_it_with_itself": 2, "bond_lengths_ang": {"Si": "2.25 to 2.40", "species I": [2.69]}, "height_over_the_clean_face's_outermost_heavy_atom_ang": -0.5, "binding_energy_eV": {"r²SCAN": 778.3, "RPBE": 778.36, "PBEsol": 778.36}, "shifts": [{"from": "the substrate's own line", "eV": {"r²SCAN": -0.24, "RPBE": -0.25, "PBEsol": -0.23}, "initial-state_part_in_r²SCAN_eV": -0.09, "final-state_part_in_r²SCAN_eV": -0.15}], "in_r²SCAN": {"bader_charge_without_and_with_the_hole_e": [-0.85, -0.59], "correction_for_the_hole's_images_already_included_eV": 0.0}}, {"line": "Co 2p3/2", "atom": "Co6", "which_is": "surface Co bonded to 7 Si, and to Hf of the species", "atoms_like_it_with_itself": 1, "bond_lengths_ang": {"Si": "2.21 to 2.44", "species Hf": [2.54]}, "height_over_the_clean_face's_outermost_heavy_atom_ang": -0.5, "binding_energy_eV": {"r²SCAN": 778.75, "RPBE": 778.77, "PBEsol": 778.77}, "shifts": [{"from": "the substrate's own line", "eV": {"r²SCAN": 0.21, "RPBE": 0.17, "PBEsol": 0.17}, "initial-state_part_in_r²SCAN_eV": 0.38, "final-state_part_in_r²SCAN_eV": -0.17}], "in_r²SCAN": {"bader_charge_without_and_with_the_hole_e": [-1.23, -0.91], "correction_for_the_hole's_images_already_included_eV": 0.0}}, {"line": "Si 2p3/2", "atom": "Si7", "which_is": "surface Si bonded to 3 Co and Si, and to Hf of the species", "atoms_like_it_with_itself": 1, "bond_lengths_ang": {"Co": [2.24, 2.24, 2.28], "Si": [2.59], "species Hf": [3.1]}, "height_over_the_clean_face's_outermost_heavy_atom_ang": 0.0, "binding_energy_eV": {"r²SCAN": 98.73, "RPBE": 98.86, "PBEsol": 99.01}, "shifts": [{"from": "the substrate's own line", "eV": {"r²SCAN": -0.65, "RPBE": -0.63, "PBEsol": -0.57}, "initial-state_part_in_r²SCAN_eV": -0.37, "final-state_part_in_r²SCAN_eV": -0.28}], "in_r²SCAN": {"bader_charge_without_and_with_the_hole_e": [0.43, -0.43], "correction_for_the_hole's_images_already_included_eV": 0.0}}], "agreement_of_the_functionals": {"shifts_whose_sign_they_agree_on": 7, "shifts_whose_sign_they_disagree_on": 0, "their_mean_span": "0.06 eV, or 6% of the shifts' mean size"}, "clean_face's_top_atoms'_binding_energies_in_r²SCAN_eV": ["Si bonded to 3 Co and 3 Si, 0.0 Å deep: 98.54", "Co bonded to 7 Si, 0.7 Å deep: 778.24", "Si bonded to 4 Co and 3 Si, 1.4 Å deep: 99.23", "Si bonded to 4 Co, 2.9 Å deep: 99.33"], "structure": {"about": "In Å, with z along the outward normal. The atoms with lines are numbered, and the rest of the species and the slab's nearest atoms follow.", "cell_ang": [[11.259, 0.0, 0.0], [-5.629, 9.75, 0.0], [0.0, 0.0, 22.0]], "atoms": ["Hf1 0.00 0.00 0.00", "I2 1.47 -2.73 0.08", "I3 1.91 1.10 1.57", "Si4 0.01 2.11 -2.10", "Co5 -1.97 3.18 -2.53", "Co6 -0.09 -0.05 -2.54", "Si7 -2.02 -1.17 -2.05", "I -1.98 -1.14 1.48", "I -1.63 2.64 0.08", "Co 1.79 3.20 -2.74", "Si 1.83 -1.04 -2.10", "Co -1.97 -3.30 -2.75", "Co -3.84 -0.06 -2.75", "Si -1.92 5.39 -2.13", "Si -3.95 2.05 -2.10", "Si -3.84 4.28 -3.44", "Si -0.09 -2.20 -3.49", "Si -1.95 1.02 -3.49", "Si -0.09 4.27 -3.50", "Si -1.97 3.19 -4.93", "Si 1.81 1.05 -3.57", "Si -0.09 -0.05 -4.98", "Si -3.86 -2.23 -3.53", "Co 1.77 -3.29 -2.53", "Si -0.20 -4.44 -2.10"]}, "run_times": ["the ground state of a slab in VASP, in PBEsol and then RPBE and then r²SCAN (86 atoms): 2,017 s on 16 vCPUs (AMD EPYC).", "a core hole of a slab in VASP, in PBEsol and then RPBE and then r²SCAN, 7 runs (86 atoms): 1,374 to 2,521 s each on 16 vCPUs (AMD EPYC, Intel Xeon)."]}